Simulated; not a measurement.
{"formula": "Rb2PdI2Br2", "space_group": "Pmm2", "property": "orbital make-up of the electronic states", "method": {"name": "r²SCAN+rVV10, with Löwdin's projections of the states", "program": "our DFT code", "known_error": "In our tests on 61 crystals, our DFT code and VASP agreed within 0.05 eV on a centre and 1 point on a share nine times in ten, but another choice of orbitals often changes a share by 10 to 60% of itself, and typically moves a centre by 0.1 eV, or by 0.3 for an early metal's d and 0.7 for a metal's p."}, "notes": ["Our DFT code projects the states on free atoms' orbitals, made orthogonal by Löwdin's method, and our own script averages over energy, so counts and shares are approximate.", "A shell's centre is the mean energy of the middle 80% of its filled states, over all its element's atoms, and its marks are the means around their 10% and 90% points. Its count includes its share of the bonds, so a formally empty shell has one too.", "Energies are from the valence-band top, and states are counted down to −12 eV, or −17 for Rb 4p, I 5p and Br 4p. A shell may have gaps between its marks, so its centre is a mean and needn't be a level. Weight in a distant band can pull a mark far out, and the centre too.", "The shares of the highest filled and the lowest empty state are means over any states that are degenerate with them. Those within 0.3 eV can differ, since a flatter band nearby can outweigh that state.", "The rest of the states lies in shells that aren't named, such as most elements' outer s, or in no orbital, as between the atoms. Most metals' empty p shells aren't projected on, so their neighbours' counts and shares take in part of that weight.", "These states are calculated without spin–orbit coupling, which would split Br 4p, I 5p and Rb 4p.", "The remaining notes are on the crystal's structure and ground state.", "In our tests on compounds of Rh, Ir, Pd, Pt or Au with oxygen or a halogen, the gap in r²SCAN+rVV10 was typically 30 to 50% narrower than HSE06's, which may itself be too wide.", "With spin–orbit coupling a gap in r²SCAN+rVV10 is usually too narrow, so it needn't be nearer the real one than the gap without."], "values": {"filled_shells": {"Rb 4p": {"electrons_per_atom": 6.0, "centre_eV": -9.87, "lower_mark_eV": -9.9, "upper_mark_eV": -9.8}, "Pd 4d": {"electrons_per_atom": 9.1, "centre_eV": -1.61, "lower_mark_eV": -3.7, "upper_mark_eV": -0.3}, "I 5p": {"electrons_per_atom": 5.4, "centre_eV": -1.49, "lower_mark_eV": -3.2, "upper_mark_eV": -0.3}, "Br 4p": {"electrons_per_atom": 5.5, "centre_eV": -2.07, "lower_mark_eV": -3.7, "upper_mark_eV": -0.7}}, "shares_within_0.3_eV_of_the_valence_band_top_percent": {"I 5p": 56, "Pd 4d": 32, "Br 4p": 12, "the rest": 1}, "shares_within_0.3_eV_of_the_conduction_band_bottom_percent": {"Pd 4d": 40, "I 5p": 31, "Br 4p": 22, "the rest": 7}, "shares_of_the_highest_filled_state_percent": {"I 5p": 60, "Pd 4d": 33, "Br 4p": 7, "the rest": 1}, "shares_of_the_lowest_empty_state_percent": {"Pd 4d": 41, "I 5p": 29, "Br 4p": 21, "the rest": 8}}, "structure": {"cell": {"a": 4.578, "b": 7.801, "c": 7.794}, "sites": [["Rb", "1a", 0, 0, 0], ["Rb", "1b", 0, 0.5, 0.4391], ["Pd", "1c", 0.5, 0, 0.4709], ["I", "2h", 0.5, 0.2363, 0.7071], ["Br", "2h", 0.5, 0.2262, 0.2439]], "relaxed_in": "r²SCAN+rVV10", "starting_structure": "a calculated one from the Open Quantum Materials Database"}, "ground_state": {"method": "r²SCAN+rVV10", "program": "our DFT code", "energy_above_hull_meV_per_atom": 46, "magnetic_order": "none"}, "notes_on_the_results": {"notes": ["The highest energy at which Rb 4p holds most of the states is −9.73 eV, and the next band begins 5.65 eV above that."]}, "run_times": {"this_property": ["Our DFT code, r²SCAN+rVV10 single point with density of states (7 atoms, 96 k-points, 588-point k-mesh for the density of states): 24 s on 16 vCPUs (AMD EPYC)."]}}